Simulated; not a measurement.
{"formula": "SrCaNi10", "space_group": "Pmmm", "property": "electric field gradients and quadrupole couplings", "method": {"name": "r²SCAN", "program": "our DFT code", "known_error": "In our tests on 74 crystals, none a known magnet or with a U, 83 quadrupole couplings lay typically 10% from the measured ones, but small ones can be far off, and in four salts with nearly degenerate d orbitals Fe's Mössbauer splittings were mostly 1.6 to 3 times too large."}, "notes": ["The gradients are for atoms at rest. Vzz is the tensor's principal value of largest size. A coupling is the size of eQVzz/h, for the isotope's tabulated quadrupole moment Q (Stone, IAEA, INDC(NDS)-0833, 2021). A site's number counts its element's sites in the structure's order.", "The gradients are those of the magnetic state, whose order, uneven filling of the orbitals or slight distortion can give a site a gradient or an asymmetry that the structure's symmetry forbids. Where it makes a site's atoms differ, the largest is given. An NQR line leaves out the hyperfine field of that order, which would split it.", "The remaining notes are on the crystal's structure and ground state.", "r²SCAN can give a metal moments that are too large, or that the real one lacks, and can choose the wrong order."], "caution": "Some of these results are doubtful; see the notes after them.", "structure": {"cell": {"a": 3.89, "b": 4.949, "c": 8.584}, "sites": [["Sr", "1a", 0, 0, 0], ["Ca", "1g", 0, 0.5, 0.5], ["Ni", "1d", 0.5, 0, 0.5], ["Ni", "1f", 0.5, 0.5, 0], ["Ni", "2q", 0, 0, 0.3394], ["Ni", "2r", 0, 0.5, 0.1737], ["Ni", "4v", 0.5, 0.2528, 0.2552]], "relaxed_in": "r²SCAN", "starting_structure": "a calculated one from the Alexandria database"}, "values": {"sites": {"Sr": {"Vzz_1e21_V_per_m2": 4.87, "asymmetry": 0.06, "isotope": "87Sr", "quadrupole_coupling_size_MHz": 35.9, "highest_NQR_line_MHz": 5.99}, "Ca": {"Vzz_1e21_V_per_m2": 2.45, "asymmetry": 0.01, "Vzz_axis": "along a", "isotope": "43Ca", "quadrupole_coupling_size_MHz": 2.41, "highest_NQR_line_MHz": 0.517}, "Ni1": {"Vzz_1e21_V_per_m2": 0.92, "asymmetry": 0.54, "isotope": "61Ni", "quadrupole_coupling_size_MHz": 3.58, "highest_NQR_line_MHz": 1.88}, "Ni2": {"Vzz_1e21_V_per_m2": 1.55, "asymmetry": 0.32, "isotope": "61Ni", "quadrupole_coupling_size_MHz": 6.06, "highest_NQR_line_MHz": 3.08}, "Ni3": {"Vzz_1e21_V_per_m2": 0.77, "asymmetry": 0.38, "isotope": "61Ni", "quadrupole_coupling_size_MHz": 3.02, "highest_NQR_line_MHz": 1.54}, "Ni4": {"Vzz_1e21_V_per_m2": 0.17, "asymmetry": 0.74, "isotope": "61Ni", "quadrupole_coupling_size_MHz": 0.651, "highest_NQR_line_MHz": 0.354}, "Ni5": {"Vzz_1e21_V_per_m2": 1.23, "asymmetry": 0.38, "isotope": "61Ni", "quadrupole_coupling_size_MHz": 4.8, "highest_NQR_line_MHz": 2.46}}}, "ground_state": {"method": "r²SCAN", "program": "our DFT code", "energy_above_hull_meV_per_atom": 22, "magnetic_order": "ferromagnetic"}, "notes_on_the_results": {"notes": ["The gradient at Ni1, Ni2, Ni3, Ni4 and Ni5 is less sure than the known error says. In our repeats of gradients over 0.3 × 10²¹ V/m² that passed our other checks, our DFT code's and VASP's sizes differed by over a quarter at 17 of 48 sites of Ni and 12 of 44 of Ir, against 4% of all others.", "At Sr, Ni1, Ni2, Ni3, Ni4 and Ni5, a coarser mesh of k-points may change the gradient by up to a quarter, or by 0.04 × 10²¹ V/m² where it is small."]}, "run_times": {"this_property": ["Our DFT code, r²SCAN single point with electric field gradients, 2 runs (12 atoms, spin-polarised): 48 s (1,188 k-points) and 50 s (504 k-points) on 16 vCPUs."]}}